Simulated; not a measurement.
{"formula": "Sc2MgHfRh4", "space_group": "R-3m", "property": "relaxed structure and formation energy", "method": {"name": "r²SCAN", "program": "dft", "known_error": "On alloys and other crystals with few anions or none in our tests, it missed measured formation enthalpies by 0.05 eV per atom and volumes by 1.5% on average. Its competing phases and elements may have used one too. Put on one zero, their energies agreed within 0.13 meV per atom in nine of ten, but about one magnetic run in fifty ended in another state."}, "notes": ["A learned potential took the relaxation's first steps, and DFT finished it. No distortion of lower symmetry was looked for, except any that an order of spins or orbitals brings, so the crystal may be unstable against one.", "The values with spin–orbit coupling rest on a further run, with no atom moved. All the others leave it out.", "The hull is built from a list of measured and predicted phases of these elements, in the same method. Most of those were relaxed by a learned potential and then loosely by DFT, which in a few left the potential's cell as it was.", "In our tests the cohesive energies of 22 transition metals missed by 0.4 eV per atom on average, and a compound carries its elements' errors in proportion.", "The states at the Fermi level are averaged over about 0.1 eV.", "A label such as Rh1 counts that element's sites, in the structure's order.", "The formation energy is relative to hcp Sc (ferromagnetic in r²SCAN, unlike the real metal; the moments lower that metal by about 40 meV per Sc atom), hcp Mg, hcp Hf and fcc Rh.", "Our list of phases has no other structure of this formula, so none was compared."], "structure": {"cell": {"a": 4.521, "c": 22.055}, "sites": [["Sc", "6c", 0, 0, 0.2549], ["Mg", "3a", 0, 0, 0], ["Hf", "3b", 0, 0, 0.5], ["Rh", "6c", 0, 0, 0.1271], ["Rh", "6c", 0, 0, 0.3777]], "relaxed_in": "r²SCAN", "before_relaxation": {"source": "a calculated one from the Alexandria database", "space_group": "R-3m", "cell": {"a": 4.553, "c": 22.149}, "sites": [["Sc", "6c", 0, 0, 0.2547], ["Mg", "3a", 0, 0, 0], ["Hf", "3b", 0, 0, 0.5], ["Rh", "6c", 0, 0, 0.1272], ["Rh", "6c", 0, 0, 0.3778]]}}, "values": {"formation_energy_eV_per_atom": -0.983, "energy_above_hull_meV_per_atom": 8, "cohesive_energy_eV_per_atom": 5.72, "band_gap_eV": 0.0, "states_at_fermi_level_per_eV_per_atom": 0.23, "unenhanced_sommerfeld_coefficient_mJ_per_K2_per_mol_of_atoms": 0.55, "density_g_per_cm3": 8.99, "volume_Å3_per_atom": 16.27, "magnetic_order": "none", "formation_energy_with_spin_orbit_eV_per_atom": -0.982, "band_gap_with_spin_orbit_eV": 0.0, "states_at_fermi_level_with_spin_orbit_per_eV_per_atom": 0.23, "dimensions_of_bonding": 3, "is_polar": false, "nearest_neighbours_Å": {"Hf–Rh": 2.7, "Sc–Rh": 2.71, "Mg–Rh": 2.79}, "neighbours": {"Sc": "8 Rh (1 at 2.71, 3 at 2.72 and 4 at 2.82 Å), 3 Mg at 3.13 Å and 3 Hf at 3.26 Å", "Mg": "8 Rh (6 at 2.79 and 2 at 2.80 Å) and 6 Sc at 3.13 Å", "Hf": "8 Rh (2 at 2.70 and 6 at 2.75 Å) and 6 Sc at 3.26 Å", "Rh1": "3 Hf at 2.75 Å, 1 Mg at 2.80 Å, 4 Sc at 2.82 Å and 6 Rh (3 at 3.14 and 3 at 3.19 Å)", "Rh2": "1 Hf at 2.70 Å, 4 Sc (1 at 2.71 and 3 at 2.72 Å), 3 Mg at 2.79 Å and 6 Rh (3 at 3.19 and 3 at 3.26 Å)"}, "lowest_mixture_of_other_formulas": [{"formula": "ScRh", "space_group": "Pm-3m", "share_of_atoms": 0.5, "formation_energy_eV_per_atom": -1.075, "structure_is_from": "the Materials Project"}, {"formula": "MgHfRh2", "space_group": "Fm-3m", "share_of_atoms": 0.5, "formation_energy_eV_per_atom": -0.906, "structure_is_from": "the Materials Project"}], "energy_above_that_mixture_meV_per_atom": 8}, "notes_on_the_results": {"notes": ["No lower state came from starting with parallel spins.", "Its electrons could fill whole bands, but these overlap the next by at least 1.16 eV."]}, "run_times": {"relaxation_and_ground_state": ["The learned potential PET-MAD, first guess at the structure, which DFT may not use (8 atoms): 13 s on 4 vCPUs (AMD EPYC).", "r²SCAN single point, 5 runs (8 atoms): from 8 s (64 k-points, spin-polarised) to 17 s (864 k-points) on 4 vCPUs (AMD EPYC), summing to 57 s.", "r²SCAN relaxation (8 atoms, 256 k-points, 5 steps): 17 s on 4 vCPUs (AMD EPYC).", "r²SCAN single point with band energies (8 atoms, 392 k-points, bands at 180 k-points): 9 s on 16 vCPUs (AMD EPYC).", "r²SCAN single point with density of states (8 atoms, 196 k-points, 1,568-point k-mesh for the density of states): 15 s on 4 vCPUs (AMD EPYC).", "r²SCAN+SOC single point with density of states (8 atoms, 196 k-points, 1,568-point k-mesh for the density of states): 18 s on 16 vCPUs (AMD EPYC).", "Together these used 14 vCPU-minutes."]}}